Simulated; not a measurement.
{"formula": "CdTiO3", "space_group": "R-3", "property": "shifts of the vibrations at Γ with pressure", "method": {"name": "harmonic modes at Γ, from force constants by perturbation theory in r²SCAN, in cells with 2% less and more volume, with the shape and atoms relaxed", "program": "The DFT code, with our own scripts for the modes and their slopes", "known_error": "In our tests on 14 insulators without moments, half of 62 measured slopes, all under 10 cm⁻¹ per GPa, were met within 0.4, and nine in ten within 1.1."}, "notes": ["A Grüneisen parameter is −d ln ν/d ln V, and a slope is that times the frequency over the bulk modulus, both at zero pressure and 0 K.", "In our tests, two codes' Grüneisen parameters differed by up to 0.15 for lines above 170 cm⁻¹, and mostly by up to 0.4 for those from 90 to 150, and none under 90 was compared. For a line near 90 cm⁻¹ that pressure softens fast, they were −5.9 and −4.4.", "Polar modes are taken at their transverse frequencies.", "The remaining notes are on the crystal's structure and ground state.", "In a wide-gap oxide of Ti, V, Nb, Ta, Mo or W, the gap in r²SCAN is typically 0 to 15% below the measured edge of absorption, by our tests."], "structure": {"cell": {"a": 5.247, "c": 14.866}, "sites": [["Cd", "6c", 0, 0, 0.1368], ["Ti", "6c", 0, 0, 0.3505], ["O", "18f", 0.0112, 0.3896, 0.9259]], "relaxed_in": "r²SCAN", "starting_structure": "a calculated one from the Materials Project"}, "values": {"highest_mode_slope_cm-1_per_GPa": 4.2, "highest_mode_gruneisen_parameter": 1.01, "least_gruneisen_parameter_of_modes_from_50_cm-1": 0.91, "modes": [{"frequency_cm-1": 115, "symmetry": "Ag", "allowed_in": "Raman", "gruneisen_parameter": 1.9, "slope_cm-1_per_GPa": 1.3, "kinetic_energy_and_motion": "Cd 96%"}, {"frequency_cm-1": 143, "symmetry": "Eg", "allowed_in": "Raman", "gruneisen_parameter": 1.5, "slope_cm-1_per_GPa": 1.3, "kinetic_energy_and_motion": "Cd 95%"}, {"frequency_cm-1": 174, "symmetry": "Eu", "allowed_in": "infrared", "gruneisen_parameter": 2.42, "slope_cm-1_per_GPa": 2.5, "kinetic_energy_and_motion": "Cd 43%, Ti 31%, O 26%"}, {"frequency_cm-1": 180, "symmetry": "Au", "allowed_in": "infrared", "gruneisen_parameter": 2.47, "slope_cm-1_per_GPa": 2.7, "kinetic_energy_and_motion": "O 46%, Cd 42%"}, {"frequency_cm-1": 221, "symmetry": "Ag", "allowed_in": "Raman", "gruneisen_parameter": 1.13, "slope_cm-1_per_GPa": 1.5, "kinetic_energy_and_motion": "Ti 96%"}, {"frequency_cm-1": 243, "symmetry": "Eg", "allowed_in": "Raman", "gruneisen_parameter": 1.22, "slope_cm-1_per_GPa": 1.8, "kinetic_energy_and_motion": "O 94%"}, {"frequency_cm-1": 278, "symmetry": "Eu", "allowed_in": "infrared", "gruneisen_parameter": 1.96, "slope_cm-1_per_GPa": 3.3, "kinetic_energy_and_motion": "O 74%, Ti 24%; stretches Ti–O"}, {"frequency_cm-1": 319, "symmetry": "Eg", "allowed_in": "Raman", "gruneisen_parameter": 1.64, "slope_cm-1_per_GPa": 3.1, "kinetic_energy_and_motion": "Ti 57%, O 41%; stretches Ti–O"}, {"frequency_cm-1": 335, "symmetry": "Ag", "allowed_in": "Raman", "gruneisen_parameter": 0.92, "slope_cm-1_per_GPa": 1.9, "kinetic_energy_and_motion": "O 98%"}, {"frequency_cm-1": 367, "symmetry": "Au", "allowed_in": "infrared", "gruneisen_parameter": 1.06, "slope_cm-1_per_GPa": 2.3, "kinetic_energy_and_motion": "O 74%, Ti 23%"}, {"frequency_cm-1": 396, "symmetry": "Eu", "allowed_in": "infrared", "gruneisen_parameter": 1.57, "slope_cm-1_per_GPa": 3.7, "kinetic_energy_and_motion": "O 89%; stretches Ti–O"}, {"frequency_cm-1": 458, "symmetry": "Ag", "allowed_in": "Raman", "gruneisen_parameter": 1.52, "slope_cm-1_per_GPa": 4.2, "kinetic_energy_and_motion": "O 99%; stretches Ti–O"}, {"frequency_cm-1": 465, "symmetry": "Eg", "allowed_in": "Raman", "gruneisen_parameter": 1.0, "slope_cm-1_per_GPa": 2.8, "kinetic_energy_and_motion": "O 71%, Ti 28%"}, {"frequency_cm-1": 488, "symmetry": "Au", "allowed_in": "infrared", "gruneisen_parameter": 1.44, "slope_cm-1_per_GPa": 4.2, "kinetic_energy_and_motion": "O 62%, Ti 38%; stretches Ti–O"}, {"frequency_cm-1": 492, "symmetry": "Eu", "allowed_in": "infrared", "gruneisen_parameter": 1.63, "slope_cm-1_per_GPa": 4.8, "kinetic_energy_and_motion": "O 88%; stretches Ti–O"}, {"frequency_cm-1": 595, "symmetry": "Eg", "allowed_in": "Raman", "gruneisen_parameter": 1.5, "slope_cm-1_per_GPa": 5.3, "kinetic_energy_and_motion": "O 89%; stretches Ti–O"}, {"frequency_cm-1": 683, "symmetry": "Au", "allowed_in": "infrared", "gruneisen_parameter": 0.91, "slope_cm-1_per_GPa": 3.7, "kinetic_energy_and_motion": "O 96%; stretches Ti–O"}, {"frequency_cm-1": 693, "symmetry": "Ag", "allowed_in": "Raman", "gruneisen_parameter": 1.01, "slope_cm-1_per_GPa": 4.2, "kinetic_energy_and_motion": "O 99%; stretches Ti–O"}], "bulk_modulus_GPa": 167, "percent_change_of_axes_for_1_percent_of_volume": {"a": 0.25, "c": 0.51}}, "measured": ["The measured highest Raman-active phonon that isn't an LO mode is 694 cm⁻¹, by Raman spectroscopy, on a powder (Kharkwal et al., 2012).", "A measured frequency includes anharmonicity, which a harmonic one leaves out, and a mode that the measurement doesn't see can lie higher.", "Measured on CdTiO3 (phase not stated): bulk modulus 214 GPa.", "Measured on CdTiO3 (perovskite, Pnma): bulk modulus 212 GPa (isotropic aggregate)."], "ground_state": {"method": "r²SCAN", "program": "dft", "energy_above_hull_meV_per_atom": 0, "magnetic_order": "none"}, "notes_on_the_results": {"notes": ["A separate calculation of its harmonic spectrum, by frozen waves, found no imaginary mode at its own wavevectors."]}, "run_times": {"this_property": ["r²SCAN relaxation in a fixed cell, 5 runs (10 atoms, 7×7×7 k-mesh): from 7 s (2 steps) to 11 s (4 steps) on 16 vCPUs (AMD EPYC), summing to 46 s.", "r²SCAN DFPT Γ-point phonons with their ground state, 3 runs (10 atoms, 98 k-points): 12 to 28 s each on 16 vCPUs (Intel Xeon), summing to 55 s.", "Together these used 27 vCPU-minutes."]}}